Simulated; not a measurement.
{"formula": "BaCaLaSbO6", "space_group": "P-1", "property": "dielectric response", "method": {"name": "r²SCAN perturbation theory, at 0 K", "program": "dft", "known_error": "In our tests against measurements, in r²SCAN, electronic permittivities of main-group and closed-shell compounds were typically 4% too high (65 crystals), and static ones from 20 to 40 were 16% off (20, mostly measured at room temperature)."}, "notes": ["The indices and the reflectance, at normal incidence, hold well below the gap and above the vibrations, and the polarisability is by Clausius and Mossotti's relation. A single permittivity is a mean over directions, and the single index and the reflectance follow from the mean electronic permittivity. The principal indices are listed lowest first, and the birefringence is their spread.", "Tensors have x along a and y in the plane of a and b, and a Born tensor is that of the atom at its site's listed position, with a row for each direction of the field. An element's sites are numbered in the structure's order.", "The listed frequencies are harmonic, at Γ and transverse, with each degenerate set given once. Stability away from Γ wasn't calculated.", "The values leave out spin–orbit coupling.", "The remaining notes are on the crystal's structure and ground state.", "The gap in r²SCAN is typically 20 to 30% too narrow, by our tests."], "values": {"static_permittivity": 23.6, "electronic_permittivity": 3.9, "ionic_permittivity": 19.7, "refractive_index": 1.98, "principal_refractive_indices": [1.961, 1.973, 1.992], "birefringence": 0.032, "reflectance_below_the_gap": 0.107, "electronic_polarisability_Å3_per_formula_unit": 17.9, "static_permittivity_tensor": [[20.5, -3.0, 2.9], [-3.0, 20.1, -0.9], [2.9, -0.9, 30.3]], "electronic_permittivity_tensor": [[3.91, 0.06, -0.02], [0.06, 3.9, 0], [-0.02, 0, 3.89]], "born_charges_e": [{"site": "Ba", "mean": 2.65, "tensor": [[2.59, -0.08, -0.04], [-0.1, 2.54, 0.01], [-0.04, -0.01, 2.81]]}, {"site": "Ca", "mean": 2.48, "tensor": [[2.55, 0.25, 0.03], [0.23, 2.53, 0.02], [0, 0.01, 2.36]]}, {"site": "La1", "mean": 4.29, "tensor": [[4.2, 0.39, -0.18], [-0.01, 4.5, 0.2], [0.31, 0.03, 4.18]]}, {"site": "La2", "mean": 4.31, "tensor": [[4.53, -0.05, -0.38], [0.33, 4.1, 0.02], [-0.01, -0.28, 4.29]]}, {"site": "Sb1", "mean": 4.96, "tensor": [[4.77, 0.19, 0.27], [-0.19, 5.11, -0.25], [-0.29, -0.01, 4.98]]}, {"site": "Sb2", "mean": 4.99, "tensor": [[5.08, -0.28, 0.24], [0.18, 4.9, -0.12], [-0.1, 0.25, 4.98]]}, {"site": "O1", "mean": -2.37, "tensor": [[-1.92, 0.03, 0.11], [0.09, -1.89, 0.01], [0.09, 0, -3.31]]}, {"site": "O2", "mean": -2.45, "tensor": [[-2.6, -0.74, -0.03], [-0.81, -2.74, -0.08], [0.04, -0.16, -1.99]]}, {"site": "O3", "mean": -2.46, "tensor": [[-2.71, -0.82, -0.01], [-0.76, -2.69, 0.1], [0.02, 0.05, -1.99]]}, {"site": "O4", "mean": -2.36, "tensor": [[-2.63, 0.62, -0.08], [0.63, -2.57, -0.04], [-0.06, 0.02, -1.87]]}, {"site": "O5", "mean": -2.36, "tensor": [[-2.55, 0.64, -0.02], [0.65, -2.67, 0.1], [-0.05, 0.11, -1.87]]}, {"site": "O6", "mean": -2.4, "tensor": [[-2.01, -0.02, 0.05], [-0.09, -1.82, -0.04], [0.04, -0.02, -3.35]]}], "infrared_active_frequencies_cm-1": [69, 74, 83, 103, 117, 120, 134, 140, 151, 157, 173, 178, 189, 204, 220, 240, 256, 270, 273, 276, 310, 320, 334, 347, 367, 371, 440, 523, 525, 527, 550, 602, 603], "permittivity_that_each_adds": [4.54, 0.38, 0.98, 0.55, 0.41, 0.04, 1.51, 1.72, 0.82, 0.97, 1.29, 0.55, 0.83, 0.04, 0.87, 0.03, 0.01, 0.09, 0.13, 0.06, 0.05, 1.07, 0.98, 0.77, 0.03, 0.01, 0.01, 0.16, 0.24, 0.03, 0.2, 0.0, 0.35], "other_optical_frequencies_cm-1": [52, 87, 99, 124, 138, 163, 167, 175, 202, 221, 232, 265, 345, 354, 382, 386, 390, 421, 486, 502, 522, 636, 694, 704], "highest_polar_longitudinal_frequency_cm-1": 715}, "structure": {"cell": {"a": 5.957, "b": 5.987, "c": 8.541, "alpha": 90.33, "beta": 90.42, "gamma": 90.24}, "sites": [["Ba", "2i", 0.0082, 0.5271, 0.75], ["Ca", "2i", 0.4984, 0.9698, 0.2452], ["La", "1a", 0, 0, 0], ["La", "1h", 0.5, 0.5, 0.5], ["Sb", "1b", 0, 0, 0.5], ["Sb", "1e", 0.5, 0.5, 0], ["O", "2i", 0.1009, 0.9871, 0.2741], ["O", "2i", 0.1787, 0.2767, 0.5256], ["O", "2i", 0.2218, 0.3202, 0.9846], ["O", "2i", 0.2752, 0.8256, 0.5644], ["O", "2i", 0.3323, 0.7823, 0.9431], ["O", "2i", 0.4473, 0.5695, 0.2269]], "relaxed_in": "r²SCAN", "starting_structure": "a calculated one from the Alexandria database"}, "ground_state": {"method": "r²SCAN", "program": "dft", "energy_above_hull_meV_per_atom": 75, "magnetic_order": "none"}, "notes_on_the_results": {"notes": ["Of the 19.7 that the ions add to the mean permittivity, 4.54 comes from the vibration at 69 cm⁻¹ (kinetic energy 43% Ca, 24% O and 15% Sb) and 1.72 from that at 140 cm⁻¹ (36% Ba, 21% O, 17% Sb, 15% Ca and 10% La). The polar vibrations' mean frequency, weighted by what each adds and taken over inverse squares, is 110 cm⁻¹.", "The lowest optical vibration's kinetic energy is 51% O, 31% Ba and 18% Ca, and the highest one's 100% O.", "The structure's symmetry forbids piezoelectricity."]}, "run_times": {"this_property": ["r²SCAN DFPT Γ-point phonons, permittivity and Born charges with their ground state (20 atoms, 36 k-points, further k-points of its own for the field's response): 79 s on 16 vCPUs (Intel Xeon)."]}}